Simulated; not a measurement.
{"formula": "BiOCl", "space_group": "P4/nmm", "property": "relaxed structure and ground state", "method": {"name": "PBE", "program": "dft", "in_general": "The crystal is relaxed with density functional theory in a plane-wave PAW code, using PBE, a GGA functional, with spin. DFT starts from a learned potential's guess (PET-MAD or PET-OMat) where that lies near the starting structure, and from the starting structure too where the guess goes far. A few collinear magnetic orders are tried wherever a moment survives, and the relaxation keeps the starting symmetry unless such an order lowers it. All this is at 0 K, for perfectly ordered crystals, without zero-point energy, spin–orbit coupling, a Hubbard U or long-range dispersion forces.", "caveats": ["Spin–orbit coupling, which is left out, may narrow this gap. In our tests on 266 insulators with bismuth, pooled over methods from PBE and r²SCAN to hybrids and G₀W₀, it took 0.45 eV off the gap in the median, and up to 1.7."]}, "values": {"volume_Å3_per_atom": 20.84, "density_g_per_cm3": 6.92, "formation_energy_eV_per_atom": -1.262, "band_gap_eV": 2.63, "least_direct_gap_eV": 3.08, "magnetic_order": "none"}, "structure": {"origin_choice": 2, "cell": {"a": 3.909, "c": 8.185}, "sites": [["Bi", "2c", 0.25, 0.25, 0.1562], ["O", "2a", 0.75, 0.25, 0], ["Cl", "2c", 0.25, 0.25, 0.6734]], "relaxed_in": "PBE", "starting_structure": "a measured one from the Crystallography Open Database", "before_relaxation": {"space_group": "P4/nmm", "origin_choice": 2, "cell": {"a": 3.886, "c": 7.349}, "sites": [["Bi", "2c", 0.25, 0.25, 0.171], ["O", "2a", 0.75, 0.25, 0], ["Cl", "2c", 0.25, 0.25, 0.6472]]}}, "measured": ["Measured at an unlisted temperature: a = 3.886 Å and c = 7.349 Å (Biswas et al., Crystal Growth & Design, 2013; COD 4509949). The relaxed volume is 12.7% larger. In the measured cell, the relaxed fractional coordinates put every atom within 0.20 Å of its measured place."], "notes_on_the_results": {"notes": ["Relaxed BiOCl: space group P4/nmm, 6 atoms in the primitive cell, 20.84 Å³ per atom, 6.92 g/cm³", "Neighbours: Bi has 4 O at 2.34 Å and 4 Cl at 3.10 Å. O has 4 Bi at 2.34 Å. Cl has 4 Bi at 3.10 Å. The shortest Bi–Bi distance is 3.77 Å.", "The strongest bonds, judged by their lengths, form layers, and the shortest contact between those is Cl–Cl at 3.96 Å.", "Formation energy: −1.262 eV per atom, from rhombohedral Bi (space group R-3m), O₂ molecules and Cl₂ molecules.", "Magnetism: no moments survive from a start with parallel spins.", "Band gap (PBE): 2.63 eV, indirect, from a point near k = (0.42, 0, 0.5) to Z. The least direct gap is 3.08 eV, at Z. Spin–orbit coupling, which is left out, may narrow this gap. In our tests on 266 insulators with bismuth, pooled over methods from PBE and r²SCAN to hybrids and G₀W₀, it took 0.45 eV off the gap in the median, and up to 1.7. Here k is in the reciprocal axes of the conventional cell."]}, "run_times": {"this_calculation": ["PBE single point (6 atoms, 72 k-points, spin-polarised): 3 s on 4 vCPUs (AMD EPYC).", "PBE relaxation, 3 runs (6 atoms): from 2 s (64 k-points, 2 steps) to 23 s (72 k-points, 16 steps) on 4 vCPUs, summing to 30 s.", "PBE single point with band energies, 2 runs (6 atoms, 64 k-points): 2 s (bands at 16 k-points) and 3 s (bands at 71 k-points) on 4 vCPUs.", "Together these used 2.5 vCPU-minutes."]}}